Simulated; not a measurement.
{"formula": "Sc2Mg3Al3", "space_group": "P-6m2", "property": "electric field gradients and quadrupole couplings", "method": {"name": "r²SCAN", "program": "dft", "known_error": "In our tests on 74 crystals, 83 quadrupole couplings of various elements lay typically 10% from the measured ones, and within 25% four times in five, though small ones can be far off."}, "notes": ["The gradients are for atoms at rest. Vzz is the tensor's principal value of largest size. A coupling is the size of eQVzz/h, for the isotope's tabulated quadrupole moment Q (Stone, IAEA, INDC(NDS)-0833, 2021). A site's number counts its element's sites in the structure's order."], "caution": "Some of these results are doubtful; see the notes after them.", "values": {"sites": {"Sc1": {"Vzz_1e21_V_per_m2": 0.33, "asymmetry": 0.0, "isotope": "45Sc", "quadrupole_coupling_size_MHz": 1.76, "highest_NQR_line_MHz": 0.377}, "Sc2": {"Vzz_1e21_V_per_m2": 1.41, "asymmetry": 0.0, "isotope": "45Sc", "quadrupole_coupling_size_MHz": 7.52, "highest_NQR_line_MHz": 1.61}, "Mg": {"Vzz_1e21_V_per_m2": -0.79, "asymmetry": 0.55, "isotope": "25Mg", "quadrupole_coupling_size_MHz": 3.79, "highest_NQR_line_MHz": 1.08}, "Al": {"Vzz_1e21_V_per_m2": 1.97, "asymmetry": 0.58, "Vzz_axis": "at right angles to c", "isotope": "27Al", "quadrupole_coupling_size_MHz": 6.97, "highest_NQR_line_MHz": 1.98}}}, "structure": {"cell": {"a": 6.117, "c": 4.81}, "sites": [["Sc", "1a", 0, 0, 0], ["Sc", "1d", "1/3", "2/3", 0.5], ["Mg", "3j", 0.5035, 0.4965, 0], ["Al", "3k", 0.8343, 0.1657, 0.5]], "relaxed_in": "r²SCAN", "starting_structure": "a calculated one from the Open Quantum Materials Database"}, "ground_state": {"method": "r²SCAN", "program": "dft", "energy_above_hull_meV_per_atom": 105, "magnetic_order": "none"}, "notes_on_the_results": {"notes": ["By Löwdin's projections, Al's p orbital along the axis of Vzz holds 0.72 electrons, and the two across it 1.03 each on average. These counts move charge from anions to cations, so they compare only between sites with like neighbours, and to about 0.03 electron. In our tests such counts followed large changes of a gradient, but not always those of about 10%.", "At Sc1, Sc2 and Mg, a coarser mesh of k-points may change the gradient by up to a quarter, or by 0.04 × 10²¹ V/m² where it is small."]}, "run_times": {"this_property": ["r²SCAN single point with electric field gradients (8 atoms, 3,332 k-points): 13 s on 16 vCPUs (Intel Xeon).", "r²SCAN single point with electric field gradients (8 atoms, 1,573 k-points): 32 s on 4 vCPUs (Intel Xeon).", "r²SCAN single point (8 atoms, 640 k-points): 25 s on 4 vCPUs (Intel Xeon).", "Together these used 7.3 vCPU-minutes."]}}